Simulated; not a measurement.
{"formula": "TaCoRuSn", "space_group": "F-43m", "property": "Mössbauer parameters", "of": {"nucleus": "119Sn"}, "method": {"name": "r²SCAN", "program": "dft", "known_error": "In our tests its isomer shifts missed 27 measured ones by 0.12 mm/s on average, and its splittings were typically a quarter off, and too large for tin(II)."}, "notes": ["The parameters are for atoms at rest. Velocities are for the γ ray of 23.87 keV.", "The hyperfine field rests on the calculated magnetic order, leaves out its orbital and dipolar parts, and isn't given as a value. At Sb in Pd₂MnSb it was 15% too large (Phys. Rev. C 13, OSTI 7362589).", "The isomer shift is against CaSnO₃ or SnO₂, from the density at the nucleus by a straight line that is fitted to the measured shifts of 27 sites. How well it ranks similar crystals hasn't been tested.", "The values leave out spin–orbit coupling.", "The remaining notes are on the crystal's structure and ground state.", "r²SCAN puts the magnetic metals Cr, Fe and Co too low in energy beside many of their compounds, so one that has been made can seem unstable, most of all where that element is among its competing phases.", "In an intermetallic compound, boride, carbide or silicide of a transition metal, the gap in r²SCAN can be too wide as well as too narrow.", "r²SCAN can choose the wrong magnetic order, or give one to a crystal that really has none."], "structure": {"cell": {"a": 6.274}, "sites": [["Ta", "4a", 0, 0, 0], ["Co", "4c", 0.25, 0.25, 0.25], ["Ru", "4d", 0.75, 0.75, 0.75], ["Sn", "4b", 0.5, 0.5, 0.5]], "relaxed_in": "r²SCAN", "starting_structure": "a calculated one from the Open Quantum Materials Database"}, "values": {"sites": {"Sn": {"isomer_shift_mm_per_s": 1.09, "quadrupole_splitting_mm_per_s": 0, "contact_hyperfine_field_T": null}}}, "ground_state": {"method": "r²SCAN", "program": "dft", "energy_above_hull_meV_per_atom": 22, "magnetic_order": "ferromagnetic"}, "notes_on_the_results": {"notes": ["At Sn the calculation gives a contact hyperfine field of +16.3 T, counted as positive along the crystal's net spin moment.", "By Löwdin's projections, Sn's valence shell holds 1.25 s and 3.11 p electrons. These counts move charge from anions to cations, so they compare only between sites with like neighbours, and to about 0.03 electron. In a few test crystals an s electron was worth about +3.6 mm/s of shift, and a p electron −0.4."]}, "run_times": {"this_property": ["r²SCAN single point with electric field gradients (4 atoms, 9×9×9 k-mesh, spin-polarised): 16 s on 4 vCPUs (AMD EPYC).", "r²SCAN single point (4 atoms, 9×9×9 k-mesh, spin-polarised): 34 s on 4 vCPUs (Intel Xeon).", "Together these used 3.3 vCPU-minutes."]}}